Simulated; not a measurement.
{"formula": "GaAs", "crystal": "GaAs", "space_group": "F-43m", "property": "how much a point defect lowers the lattice thermal conductivity", "of": {"defect": "Y on Ga's site", "site": "4a (0, 0, 0)", "charge": 0, "unpaired_electrons": 0, "guest's_distance_from_that_site_in_r²SCAN_Å": 0.0, "masses_amu": {"Y": 88.9, "Ga": 69.7}, "1e20_per_cm3_as_percent_of_the_atoms": 0.23}, "series": ["Defects on Ga's site in GaAs, at a charge of 0, as scatterers of heat", "Y on Ga's site in GaAs, at each charge, as a scatterer of heat", "Y on Ga's site in different crystals, at a charge of 0, as a scatterer of heat"], "method": {"programs": "VASP 6.6.1 for the forces, phono3py 4.13 for three-phonon scattering and the Boltzmann equation, FourPhonon 1.3 for four-phonon scattering, and our own scripts for the sum over the three lowest branches, isotope scattering (by Tamura's formula), relaxations, force constants and T-matrix", "steps": ["The defect's spin and starting structure were taken from a separate search of ours in VASP, among several structures. By that search's energies in r²SCAN, set against HSE06's band edges, this is its stable charge for Fermi levels from 0 to 1.36 eV above the valence-band top, in a gap of 1.36 eV.", "It was relaxed in r²SCAN in supercells of 64 and 216 sites, and from r²SCAN's structure in HSE06 and in PBEsol in 64, each at that method's own lattice constants. Since one k-point can distort a defect in the small supercell, r²SCAN relaxed it there with 4 symmetric ones, and the force that one alone then leaves was taken out of the other two methods' relaxations. Its distances and stretching constants are given for the large supercell in r²SCAN, and for the small one in the other two.", "In each of those, force constants were calculated for the guest and its first neighbours, and for any far-moved or spin-bearing atoms and their neighbours, by moves of ±0.02 Å, with symmetry used for equivalent atoms. In r²SCAN's small supercell that was done for the nearest 17 atoms, out to about the second neighbours, and every method takes the outer ones' part from there. HSE06 and PBEsol take the change from the small supercell to the large one from r²SCAN. Further out, to about 11 Å, the change in the force constants comes from the defect's strain and the pure crystal's third-order constants.", "Each phonon's rate of scattering is the T-matrix's, which holds to all orders for one defect in an endless crystal (after Mingo and others, 2010). It's averaged over the defect's orientations, multiplied by the concentration, and added to the phonon's other rates. A rate that is given for a frequency is a weighted mean over the phonons within about 12% of it, each scaled to it as the fourth power (or within about 20% and as the square, for the pure crystal's). So near a sharp resonance it can be far from the rate at that very frequency. Mass and bonds interfere, so their separate parts don't add up to the whole. A resonance here is a frequency at which one scattering channel's phase shift rises through an odd multiple of π/2, where that channel scatters as strongly as it can. It may be sharp or very broad, and is counted only if the shift goes on by at least 0.1π before it falls back. The shifts are found with the crystal's spectrum smoothed over about 0.2% of its highest frequency, so a resonance that needs a sharper feature of that spectrum, such as a flat band's edge, isn't counted. In 200 tests on coarser grids of frequencies and wavevectors, 96% gave the same result within 3%. In the others the lowest resonance moved by up to 60%, or was found on only one grid.", "The pure crystal was relaxed in each method, at 0 K and with no thermal expansion. HSE06's was relaxed in r²SCAN with the hybrid's change in the forces and stress added, as found in a supercell of 64 atoms.", "Its harmonic force constants come from moving each atom by ±0.02 Å, in r²SCAN in a supercell of 216 atoms. HSE06's and PBEsol's are those, plus the method's own difference from r²SCAN in 64 atoms. Each supercell has one k-point, away from Γ, and a cutoff of 420 eV. The host's Ga has its d shell in the PAW core. The dipoles' long-range part has VASP's Born charges in PBEsol, and the electronic permittivity in r²SCAN from our DFT code. It's multiplied by 1.01 in HSE06 and 0.88 in PBEsol, as fitted to their distant force constants.", "Its third- and fourth-order constants were fitted to the forces in small, randomly shaken supercells, in r²SCAN and in PBEsol. HSE06 has no fit of its own. It takes r²SCAN's, with the third order multiplied by 1.03, the ratio of the two methods' cubic forces in one shaken supercell.", "The conductivity is the lattice's alone, with three-phonon, four-phonon and natural isotope scattering, and is a mean over directions unless one is named. Relaxation times were summed over a mesh of 29,791 wavevectors, except in the three lowest branches, which our own script summed over 6,000 distinct ones that crowd towards Γ. There the three- and four-phonon rates are interpolated, with the three-phonon ones near Γ calculated on meshes two and four times as fine. For longer waves than were calculated, both are taken to fall as the square of the frequency. What the full solution of the Boltzmann equation adds to the relaxation times' result was taken from a mesh of 9,261 wavevectors, and the tunnelling between branches was added."], "known_error": "This method missed our pass mark against measurements at 300 K. For 11 impurities that give few free carriers, r²SCAN's added thermal resistivity is typically off by a factor of 1.6, either way, where the mark was 1.5. The worst three are off by 2.5 to 3, and the conductivity itself typically by 22%. Of 21 pairs of their samples that differ clearly, 15 are in the right order. A twelfth impurity gave no result. The change in the force constants is cut off beyond the nearest atoms, in every method alike. Against r²SCAN's own forces for a frozen sound wave, on ten dopants, that put the bonds' part of the scattering off by about 10% in the middle of the acoustic band, and by a typical factor of 1.5 (2.7 at worst) at the lowest frequencies tested, either way. Against published calculations of 12 defects, r²SCAN's added resistivity is within 40% for nine. For three shallow dopants it's about two to four times smaller than theirs, which we haven't explained."}, "results": {"r²SCAN": {"mean_conductivity_at_300_K_W_per_m_K": {"pure": 43.2, "1e17 per cm³": 43.0, "1e18 per cm³": 41.8, "1e19 per cm³": 35.5, "1e20 per cm³": 22.1, "1e21 per cm³": 9.91}, "defects_per_cm3_that_lower_it_by": {"a tenth": 4.1e+18, "half": 1.1e+20}, "with_1e20_defects_per_cm3": {"fall_at_300_K_percent": 49, "added_thermal_resistivity_at_300_K_m_K_per_kW": 22, "conductivity_at_300_K_with_part_of_the_scattering_W_per_m_K": {"the change of mass alone": 41.6, "the change of the bonds alone": 22.5}, "other_conductivities_W_per_m_K": {"at 200 K": {"pure": 70.5, "with_defects": 30.6}, "at 400 K": {"pure": 30.7, "with_defects": 17.5}, "at 600 K": {"pure": 19.0, "with_defects": 12.3}, "with boundaries that limit free paths to 20 nm, at 300 K": {"pure": 7.19, "with_defects": 5.55}, "with boundaries that limit free paths to 100 nm, at 300 K": {"pure": 16.6, "with_defects": 10.2}, "with boundaries that limit free paths to 1000 nm, at 300 K": {"pure": 31.2, "with_defects": 15.5}}, "below_which_half_of_the_heat_is_carried_by_relaxation_times_at_300_K": {"frequency_THz": {"pure": 1.8}, "free_path_nm": {"pure": 190}}, "mean_scattering_rates_of_phonons_at_300_K_per_ns": {"0.5 THz": {"by_the_defects": 0.16, "by_their_mass_alone": 0.00085, "by_their_bonds_alone": 0.16, "in_the_pure_crystal": 2.2}, "1 THz": {"by_the_defects": 4.9, "by_their_mass_alone": 0.018, "by_their_bonds_alone": 4.4, "in_the_pure_crystal": 4.8}, "1.5 THz": {"by_the_defects": 210, "by_their_mass_alone": 0.16, "by_their_bonds_alone": 160, "in_the_pure_crystal": 9.0}, "2 THz": {"by_the_defects": 100, "by_their_mass_alone": 1.5, "by_their_bonds_alone": 110, "in_the_pure_crystal": 30}, "3 THz": {"by_the_defects": 49, "by_their_mass_alone": 2.5, "by_their_bonds_alone": 47, "in_the_pure_crystal": 49}, "4 THz": {"by_the_defects": 4.3, "by_their_mass_alone": 0.45, "by_their_bonds_alone": 4.0, "in_the_pure_crystal": 85}}}, "lowest_resonance": {"frequency_THz": 1.5}, "the_guest's_neighbours": [{"to": "4 As", "distance_Å": 2.72, "stretching_constant_eV_per_Å2": 7.3}], "Ga's_neighbours_in_the_pure_crystal": [{"to": "4 As", "distance_Å": 2.46, "stretching_constant_eV_per_Å2": 5.9}], "principal_stiffnesses_against_moving_that_atom_alone_eV_per_Å2": {"Y": [10.4, 10.4, 10.4], "Ga in the pure crystal": [9.6, 9.6, 9.6]}}, "HSE06": {"mean_conductivity_at_300_K_W_per_m_K": {"pure": 46.9, "1e17 per cm³": 46.7, "1e18 per cm³": 45.3, "1e19 per cm³": 38.3, "1e20 per cm³": 23.9, "1e21 per cm³": 10.6}, "defects_per_cm3_that_lower_it_by": {"a tenth": 3.9e+18, "half": 1.1e+20}, "with_1e20_defects_per_cm3": {"fall_at_300_K_percent": 49, "added_thermal_resistivity_at_300_K_m_K_per_kW": 21, "conductivity_at_300_K_with_part_of_the_scattering_W_per_m_K": {"the change of mass alone": 45.1, "the change of the bonds alone": 24.2}, "other_conductivities_W_per_m_K": {"at 200 K": {"pure": 76.5, "with_defects": 32.9}, "at 400 K": {"pure": 33.4, "with_defects": 18.9}, "at 600 K": {"pure": 20.8, "with_defects": 13.3}, "with boundaries that limit free paths to 20 nm, at 300 K": {"pure": 7.42, "with_defects": 5.74}, "with boundaries that limit free paths to 100 nm, at 300 K": {"pure": 17.3, "with_defects": 10.6}, "with boundaries that limit free paths to 1000 nm, at 300 K": {"pure": 33.3, "with_defects": 16.4}}, "below_which_half_of_the_heat_is_carried_by_relaxation_times_at_300_K": {"frequency_THz": {"pure": 1.8}, "free_path_nm": {"pure": 220}}, "mean_scattering_rates_of_phonons_at_300_K_per_ns": {"0.5 THz": {"by_the_defects": 0.15, "by_their_mass_alone": 0.00081, "by_their_bonds_alone": 0.14, "in_the_pure_crystal": 1.9}, "1 THz": {"by_the_defects": 4.2, "by_their_mass_alone": 0.017, "by_their_bonds_alone": 3.8, "in_the_pure_crystal": 4.4}, "1.5 THz": {"by_the_defects": 200, "by_their_mass_alone": 0.14, "by_their_bonds_alone": 140, "in_the_pure_crystal": 7.9}, "2 THz": {"by_the_defects": 100, "by_their_mass_alone": 1.4, "by_their_bonds_alone": 110, "in_the_pure_crystal": 27}, "3 THz": {"by_the_defects": 49, "by_their_mass_alone": 2.6, "by_their_bonds_alone": 47, "in_the_pure_crystal": 50}, "4 THz": {"by_the_defects": 4.0, "by_their_mass_alone": 0.42, "by_their_bonds_alone": 3.7, "in_the_pure_crystal": 70}}}, "lowest_resonance": {"frequency_THz": 1.5}, "the_guest's_neighbours": [{"to": "4 As", "distance_Å": 2.7, "stretching_constant_eV_per_Å2": 7.5}], "Ga's_neighbours_in_the_pure_crystal": [{"to": "4 As", "distance_Å": 2.45, "stretching_constant_eV_per_Å2": 6.1}], "principal_stiffnesses_against_moving_that_atom_alone_eV_per_Å2": {"Y": [10.4, 10.4, 10.4], "Ga in the pure crystal": [10.0, 10.0, 10.0]}}, "PBEsol": {"mean_conductivity_at_300_K_W_per_m_K": {"pure": 36.9, "1e17 per cm³": 36.8, "1e18 per cm³": 35.6, "1e19 per cm³": 29.7, "1e20 per cm³": 18.8, "1e21 per cm³": 8.92}, "defects_per_cm3_that_lower_it_by": {"a tenth": 3.5e+18, "half": 1.1e+20}, "with_1e20_defects_per_cm3": {"fall_at_300_K_percent": 49, "added_thermal_resistivity_at_300_K_m_K_per_kW": 26, "conductivity_at_300_K_with_part_of_the_scattering_W_per_m_K": {"the change of mass alone": 35.8, "the change of the bonds alone": 19.0}, "other_conductivities_W_per_m_K": {"at 200 K": {"pure": 61.0, "with_defects": 26.3}, "at 400 K": {"pure": 26.2, "with_defects": 14.7}, "at 600 K": {"pure": 16.1, "with_defects": 10.2}, "with boundaries that limit free paths to 20 nm, at 300 K": {"pure": 6.14, "with_defects": 4.78}, "with boundaries that limit free paths to 100 nm, at 300 K": {"pure": 13.6, "with_defects": 8.44}, "with boundaries that limit free paths to 1000 nm, at 300 K": {"pure": 25.8, "with_defects": 12.7}}, "below_which_half_of_the_heat_is_carried_by_relaxation_times_at_300_K": {"frequency_THz": {"pure": 1.6}, "free_path_nm": {"pure": 250}}, "mean_scattering_rates_of_phonons_at_300_K_per_ns": {"0.5 THz": {"by_the_defects": 0.27, "by_their_mass_alone": 0.0011, "by_their_bonds_alone": 0.26, "in_the_pure_crystal": 1.9}, "1 THz": {"by_the_defects": 12, "by_their_mass_alone": 0.024, "by_their_bonds_alone": 9.9, "in_the_pure_crystal": 5.0}, "1.5 THz": {"by_the_defects": 110, "by_their_mass_alone": 0.28, "by_their_bonds_alone": 150, "in_the_pure_crystal": 11}, "2 THz": {"by_the_defects": 88, "by_their_mass_alone": 2.4, "by_their_bonds_alone": 88, "in_the_pure_crystal": 44}, "3 THz": {"by_the_defects": 47, "by_their_mass_alone": 2.5, "by_their_bonds_alone": 46, "in_the_pure_crystal": 70}, "4 THz": {"by_the_defects": 5.3, "by_their_mass_alone": 0.56, "by_their_bonds_alone": 4.9, "in_the_pure_crystal": 130}}}, "lowest_resonance": {"frequency_THz": 1.3}, "the_guest's_neighbours": [{"to": "4 As", "distance_Å": 2.7, "stretching_constant_eV_per_Å2": 7.2}], "Ga's_neighbours_in_the_pure_crystal": [{"to": "4 As", "distance_Å": 2.46, "stretching_constant_eV_per_Å2": 5.9}], "principal_stiffnesses_against_moving_that_atom_alone_eV_per_Å2": {"Y": [9.8, 9.8, 9.8], "Ga in the pure crystal": [9.3, 9.3, 9.3]}}}, "agreement": "At 300 K, 1e20 of these defects per cm³ lower the mean conductivity by 49% in r²SCAN, 49% in HSE06 and 49% in PBEsol. So the methods roughly agree on the added resistivity, whose largest value is 1.27 times the smallest. Beside that of the Ga that it replaces, the guest's mean stiffness is 8% higher in r²SCAN, 4% higher in HSE06 and 5% higher in PBEsol. In every method the change of the bonds alone scatters more than that of mass. The lowest resonance is at 1.5 THz in r²SCAN, 1.5 THz in HSE06 and 1.3 THz in PBEsol.", "structure": {"host": {"cell_in_Å": {"r²SCAN": {"a": 5.672}, "HSE06": {"a": 5.667}, "PBEsol": {"a": 5.683}}, "sites_in_r²SCAN": [["Ga", "4a", 0.0, 0.0, 0.0], ["As", "4c", 0.25, 0.25, 0.25]], "starting_structure": "a measured one from the Crystallography Open Database"}, "the_guest's_place_in_r²SCAN_as_fractions_of_the_cell": [0.0, 0.0, 0.0], "nearby_atoms_in_r²SCAN_in_Å_from_the_guest_with_x_along_a_and_y_in_the_plane_of_a_and_b": [["Y", 0.0, 0.0, 0.0], ["As", 1.57, 1.57, 1.57], ["As", -1.57, -1.57, 1.57], ["As", -1.57, 1.57, -1.57], ["As", 1.57, -1.57, -1.57], ["Ga", 2.89, 2.89, 0.01], ["Ga", -2.89, -2.89, 0.01], ["Ga", -2.89, 0.01, -2.89], ["Ga", -0.01, 2.89, -2.89], ["Ga", 2.89, 0.01, 2.89], ["Ga", -0.01, -2.89, 2.89], ["Ga", 2.89, -2.89, -0.01], ["Ga", 0.01, -2.89, -2.89], ["Ga", 2.89, -0.01, -2.89], ["Ga", -2.89, 2.89, -0.01], ["Ga", -2.89, -0.01, 2.89], ["Ga", 0.01, 2.89, 2.89]]}, "notes": {"on all the methods": ["These values are for this defect alone, spread at random, with no clusters or precipitates. The higher concentrations may be far more than the crystal can dissolve.", "Spin–orbit coupling is left out.", "In r²SCAN, the added resistivity at 1e20 per cm³ changes by 1.1% without the finest mesh of wavevectors, by relaxation times, and by 3.7% if the second neighbours' own force constants come from the strain alone.", "In the small supercell, one k-point leaves a force of up to 0.15 eV/Å in r²SCAN on the structure that was relaxed with several. So the defect feels its periodic images strongly there, and the other methods' differences from r²SCAN are less sure.", "The pure crystal's own force constants and scattering rates were calculated once beforehand, in 113 core-hours, which the runs below leave out."], "on r²SCAN": ["Left free, it lost some of the symmetry of r²SCAN's structure in the small supercell, but gained under 1 meV by that. The single k-point lacks that symmetry too and is the likely cause, so it was relaxed again with the symmetry held, and that is the structure used."], "on PBEsol": ["Left free, it lost some of the symmetry of r²SCAN's structure in the small supercell, but gained under 1 meV by that. The single k-point lacks that symmetry too and is the likely cause, so it was relaxed again with the symmetry held, and that is the structure used."]}, "run_times": ["r²SCAN relaxation in VASP, 3 runs (64 to 216 atoms): 703 to 795 s each on 32 vCPUs (AMD EPYC).", "r²SCAN relaxation in VASP (64 atoms): 60 s on 16 vCPUs (Intel Xeon).", "r²SCAN force constants in VASP (64 atoms): 686 s on 16 vCPUs (Intel Xeon).", "the change in the force constants, and the supercell's stability, 4 runs: 1 to 3 s each on 4 vCPUs (AMD EPYC).", "r²SCAN force constants in VASP, 2 runs (216 atoms): 1,413 to 2,396 s each on 32 vCPUs (AMD EPYC).", "the change in the force constants, matched between the supercells, 3 runs: 1 to 2 s each on 4 vCPUs (Intel Xeon).", "the T-matrix, and the Boltzmann equation in phono3py, 3 runs: 298 to 448 s each on 16 vCPUs (AMD EPYC, Intel Xeon).", "the scattering's phase shifts, for any resonances, 3 runs: 75 to 80 s each on 16 vCPUs (AMD EPYC, Intel Xeon).", "HSE06 relaxation in VASP (64 atoms): 402 s on 16 vCPUs (AMD EPYC).", "HSE06 force constants in VASP (64 atoms): 1,690 s on 16 vCPUs (AMD EPYC).", "PBEsol relaxation in VASP, 2 runs (64 atoms): 60 to 159 s each on 16 vCPUs (AMD EPYC).", "PBEsol force constants in VASP (64 atoms): 229 s on 16 vCPUs (AMD EPYC)."]}